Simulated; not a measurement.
{"series": "Ni at charge +3 in amorphous films", "what_changes": "the film", "about": "These values are gathered from the members' own records, and the series may have further members that aren't given here. A pair of members is compared in the methods that have both. The methods disagree on it if two put it in opposite orders, each by more than any stated margin, and it's otherwise too close to tell if one is within that margin. Signs are counted likewise. A percentage is null where the mean size is within the margin. Agreement between methods doesn't show that they're right.", "quantities": [{"quantity": "the barrier to moving 10 Å from the lowest site, in eV", "methods_and_checks": ["Plane-wave PAW DFT, at Γ, as means over one to four periodic amorphous cells. The cells were quenched by a learned potential, or built by bond switching with an assumed chemistry and annealed by one, and then relaxed by DFT. r²SCAN found the structures. The other methods are single points at its lowest sites and its one or two highest tops, and may themselves prefer others. DD-PBE0 is PBE0 with 1/ε∞ of exact exchange. The guest is one added atom, and a charge is the whole cell's. The barriers missed their check, as singly charged ions' barriers in SiO₂ and As₂Se₃ were about a quarter too low, and most other films and charges are unchecked. Cells scatter by about 20%, and barriers over 2.8 eV are usually too high, as lower chains are missed."], "members": [{"member": "amorphous InGaZnO₄", "note": "r²SCAN's cells give 2.60, 3.11 and 3.72. Some have doubts on their state or path.", "r²SCAN": 3.14, "r²SCAN+rVV10": 3.14, "PBEsol": 3.24, "HSE06": 3.26, "DD-PBE0": 3.27}, {"member": "amorphous In₂O₃", "note": "r²SCAN's cells give 2.21 and 4.79. Some have doubts on their state or path.", "r²SCAN": 3.5, "r²SCAN+rVV10": 3.51, "PBEsol": 3.79, "HSE06": 3.05, "DD-PBE0": 3.1}, {"member": "amorphous SnO₂", "note": "r²SCAN's cells give 2.79 and 3.74. Some have doubts on their state or path.", "r²SCAN": 3.26, "r²SCAN+rVV10": 3.25, "PBEsol": 3.16, "HSE06": 3.22, "DD-PBE0": 3.23}], "agreement": {"margin": 0.15, "all methods": {"on_each_member's_sign": {"agree": 3, "disagree": 0}, "on_each_pair's_order": {"agree": 0, "disagree": 2, "too_close_to_tell": 1}}, "r²SCAN+rVV10 against r²SCAN": {"on_each_member's_sign": {"agree": 3, "disagree": 0}, "on_each_pair's_order": {"agree": 2, "disagree": 0, "too_close_to_tell": 1}, "mean_difference": 0.0, "mean_absolute_difference_as_percent_of_the_mean_size": 0.2, "mean_absolute_difference_in_changes_between_members_as_percent_of_their_mean_size": 5.6}, "PBEsol against r²SCAN": {"on_each_member's_sign": {"agree": 3, "disagree": 0}, "on_each_pair's_order": {"agree": 2, "disagree": 0, "too_close_to_tell": 1}, "mean_difference": 0.0967, "mean_absolute_difference_as_percent_of_the_mean_size": 4.9, "mean_absolute_difference_in_changes_between_members_as_percent_of_their_mean_size": 108.3}, "HSE06 against r²SCAN": {"on_each_member's_sign": {"agree": 3, "disagree": 0}, "on_each_pair's_order": {"agree": 0, "disagree": 2, "too_close_to_tell": 1}, "mean_difference": -0.123, "mean_absolute_difference_as_percent_of_the_mean_size": 6.2, "mean_absolute_difference_in_changes_between_members_as_percent_of_their_mean_size": 158.3}, "DD-PBE0 against r²SCAN": {"on_each_member's_sign": {"agree": 3, "disagree": 0}, "on_each_pair's_order": {"agree": 0, "disagree": 1, "too_close_to_tell": 2}, "mean_difference": -0.1, "mean_absolute_difference_as_percent_of_the_mean_size": 5.7, "mean_absolute_difference_in_changes_between_members_as_percent_of_their_mean_size": 147.2}}}]}